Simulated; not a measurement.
{"formula": "MgTiO3", "space_group": "R-3", "property": "relaxed structure and ground state", "method": {"name": "vdW-DF-cx", "program": "VASP 6.6.1", "in_general": "The crystal is relaxed with density functional theory in VASP, a plane-wave PAW code, using vdW-DF-cx, a nonlocal van der Waals functional, with spin. DFT starts from a learned potential's guess (PET-MAD or PET-OMat) where that lies near the starting structure, and from the starting structure too where the guess goes far. A few collinear magnetic orders are tried wherever a moment survives, and the relaxation keeps the starting symmetry unless such an order lowers it. All this is at 0 K, for perfectly ordered crystals, without zero-point energy, spin–orbit coupling or a Hubbard U. VASP gives the energies, forces and stresses, and our own optimiser moves the atoms and the cell, with the stress corrected for the finite cutoff."}, "values": {"volume_Å3_per_atom": 10.28, "density_g_per_cm3": 3.88, "formation_energy_eV_per_atom": -3.103, "band_gap_eV": 3.62, "least_direct_gap_eV": 3.64, "magnetic_order": "none"}, "structure": {"cell": {"a": 5.063, "c": 13.893}, "sites": [["Mg", "6c", 0, 0, 0.1447], ["Ti", "6c", 0, 0, 0.3558], ["O", "18f", 0.0175, 0.3723, 0.9201]], "relaxed_in": "vdW-DF-cx", "starting_structure": "a measured one from the Crystallography Open Database", "before_relaxation": {"space_group": "R-3", "cell": {"a": 5.054, "c": 13.898}, "sites": [["Mg", "6c", 0, 0, 0.1444], ["Ti", "6c", 0, 0, 0.355], ["O", "18f", 0.0174, 0.3726, 0.9203]]}}, "measured": ["Measured at an unlisted temperature: a = 5.054 Å and c = 13.898 Å (Yamanaka, American Mineralogist, 2005; COD 9003758). The relaxed volume is 0.3% larger. In the measured cell, the relaxed fractional coordinates put every atom within 0.02 Å of its measured place."], "notes_on_the_results": {"notes": ["Relaxed MgTiO₃: space group R-3, 10 atoms in the primitive cell, 10.28 Å³ per atom, 3.88 g/cm³", "Neighbours: Mg has 6 O (3 at 2.05 and 3 at 2.16 Å) [MgO₆ octahedron, angles 77 to 102°]. Ti has 6 O (3 at 1.87 and 3 at 2.10 Å) [TiO₆ octahedron, uneven bonds, angles 79 to 103°]. O has 2 Ti at 1.87 and 2.10 Å and 2 Mg at 2.05 and 2.16 Å. The shortest Mg–Ti distance is 2.93 Å, Mg–Mg 2.99 Å and Ti–Ti 2.99 Å.", "Formation energy: −3.103 eV per atom, from hcp Mg (space group P6_3/mmc), ω-Ti (space group P6/mmm; vdW-DF-cx puts this form 14 meV per atom lower than hcp Ti) and O₂ molecules.", "Magnetism: no moments survive from a start with parallel spins.", "Band gap (vdW-DF-cx): 3.62 eV, indirect, from a point near k = (0.43, −0.41, 0.34) to a point near k = (0.17, 0.33, 0.46). At their nearest, the two edges' k-points lie 0.23 Å⁻¹ apart. The least direct gap is 3.64 eV, at a point near k = (0.02, 0.43, 0.33). Here k is in the reciprocal axes of the conventional cell."]}, "run_times": {"this_calculation": ["VASP, vdW-DF-cx single point, 2 runs (10 atoms): 43 s (4×4×4 k-mesh, spin-polarised, light settings) and 1.7 min (6×6×6 k-mesh) on 16 vCPUs (AMD EPYC).", "The learned potential PET-OMat, finite-difference Hessian to precondition DFT's relaxation (10 atoms): 9 s on 4 vCPUs (AMD EPYC).", "VASP, vdW-DF-cx relaxation (10 atoms, 4×4×4 k-mesh, 3 steps): 1.8 min on 16 vCPUs (AMD EPYC).", "VASP, vdW-DF-cx single point with band energies (10 atoms, 98 k-points, bands at 173 k-points): 2.9 min on 16 vCPUs (Intel Xeon).", "Together these used 1.9 vCPU-hours."]}}